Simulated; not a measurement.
{"series": "Si2H6* → SiH3SiH2* + H* on NiSi(111)", "what_changes": "the layer that covers the face", "about": "These values are gathered from the members' own records, and the series may have further members that aren't given here. A pair of members is compared in the methods that have both. The methods disagree on it if two put it in opposite orders, each by more than any stated margin, and it's otherwise too close to tell if one is within that margin. Signs are counted likewise. A percentage is null where the mean size is within the margin. Agreement between methods doesn't show that they're right.", "quantities": [{"quantity": "the top above the free molecule, in eV", "methods_and_checks": ["Plane-wave PAW DFT. rev-vdW-DF2 made the structures and vibrations, from starts that learned potentials proposed, and r²SCAN+rVV10, optB88-vdW and RPBE are single points on those structures. optB88-vdW is close kin to rev-vdW-DF2, so their agreement shows little. RPBE has no dispersion, so it binds large fragments too weakly, to the slab and to each other. A star marks what is adsorbed. Energies are electronic, with no zero-point energy unless they say so. PET-MAD ran with D3 dispersion. A covered cell keeps its whole layer, and no barrier to getting through that is counted. Against 15 barriers of small molecules on Ru, Rh, Ir and NiAl, derived from measurements (three are those of functionals that match molecular beams, one of them RPBE), the mean absolute error was 0.41 eV (46% of the mean size) in rev-vdW-DF2, 0.50 (55%) in r²SCAN+rVV10, 0.35 (39%) in optB88-vdW and 0.16 (18%) in RPBE. On average rev-vdW-DF2 put the 7 from the gas 0.56 eV (77%) too low, the 5 splittings on the surface 0.29 eV (31%) too low and the 3 recombinations 0.28 eV (22%) too high. In rev-vdW-DF2, 29 differences between them of over 0.2 eV (0.87 on average) were 58% off, and 86% had the right sign. So rev-vdW-DF2 missed our pass mark (0.2 eV and 25%, with differences under 50% off and 85% right in sign). RPBE met it. Trends between faces are barely tested. No measured case had a halogen, a precursor or a large ligand, or was on Mo or a silicide. That check is of clean faces. Among spectators only two values were checked, water's binding among O on Ru and CO's barrier to burning among O on Rh (with 0.44 of a layer, against the measured 0.5), and the mean absolute error was 0.18 eV (20% of the mean size) in rev-vdW-DF2, 0.33 (37%) in r²SCAN+rVV10, 0.18 (21%) in optB88-vdW and 0.27 (30%) in RPBE. These are too few for a pass."], "members": [{"member": "none", "note": "In DFT a rough band between a minimum of the reactants and one of the products showed no saddle above both, so the top is the highest minimum on it.", "rev-vdW-DF2": -0.46, "r²SCAN+rVV10": -0.67, "optB88-vdW": -0.36, "RPBE": 0.28}, {"member": "iPr-dad*, 1 in the cell, or 0.6 a nm² (iPr-dad is 1,4-diisopropyl-1,4-diazabutadiene, C8H16N2)", "note": "Its own record lists doubts.", "rev-vdW-DF2": -0.45, "r²SCAN+rVV10": -0.57, "optB88-vdW": -0.32, "RPBE": 0.48}, {"member": "iPr-amd*, 2 in the cell, or 1.3 a nm² (iPr-amd is N,N'-diisopropylacetamidinate, C8H17N2)", "note": "On the lowest proposed path DFT found no saddle, and its start relaxed straight to the products. Its own record lists doubts. ", "rev-vdW-DF2": -0.17, "r²SCAN+rVV10": -0.44, "optB88-vdW": -0.1, "RPBE": 1.06}, {"member": "CH2CHCH2*, 2 in the cell, or 1.7 a nm²", "note": "Its own record lists doubts.", "rev-vdW-DF2": -0.42, "r²SCAN+rVV10": -0.53, "optB88-vdW": -0.33, "RPBE": 0.4}, {"member": "(Cp)*, 3 in the cell, or 1.9 a nm² (Cp is cyclopentadienyl, C5H5)", "note": "Its own record lists doubts.", "rev-vdW-DF2": -0.33, "r²SCAN+rVV10": -0.46, "optB88-vdW": -0.36, "RPBE": 0.43}, {"member": "(EtCp)*, 3 in the cell, or 1.9 a nm² (EtCp is ethylcyclopentadienyl, C7H9)", "note": "Its own record lists doubts.", "rev-vdW-DF2": -0.39, "r²SCAN+rVV10": -0.51, "optB88-vdW": -0.35, "RPBE": 0.56}, {"member": "Me-amd*, 3 in the cell, or 1.9 a nm² (Me-amd is N,N'-dimethylacetamidinate, C4H9N2)", "note": "Its own record lists doubts. ", "rev-vdW-DF2": -0.26, "r²SCAN+rVV10": -0.44, "optB88-vdW": -0.16, "RPBE": 1.0}, {"member": "acac*, 3 in the cell, or 1.9 a nm² (acac is acetylacetonate, C5H7O2)", "note": "On the lowest proposed path DFT found no saddle, and its start relaxed straight to the products. Its own record lists doubts.", "rev-vdW-DF2": -0.37, "r²SCAN+rVV10": -0.43, "optB88-vdW": -0.46, "RPBE": 0.7}, {"member": "dmap*, 3 in the cell, or 1.9 a nm² (dmap is 1-dimethylamino-2-propoxide, C5H12NO)", "note": "Its own record lists doubts. ", "rev-vdW-DF2": -0.41, "r²SCAN+rVV10": -0.53, "optB88-vdW": -0.34, "RPBE": 0.5}, {"member": "PF3*, 3 in the cell, or 2.6 a nm²", "note": "Its own record lists doubts. ", "r²SCAN+rVV10": -0.22, "optB88-vdW": 0.08, "RPBE": 1.19}, {"member": "Si*, 3 in the cell, or 2.6 a nm²", "note": "Its own record lists doubts.", "rev-vdW-DF2": -0.15, "r²SCAN+rVV10": -0.14, "optB88-vdW": -0.15, "RPBE": 0.73}, {"member": "Cl*, 8 in the cell, or 6.9 a nm²", "note": "Its own record lists doubts.", "rev-vdW-DF2": -0.25, "r²SCAN+rVV10": -0.56, "RPBE": 0.88}, {"member": "CO*, 10 in the cell, or 8.6 a nm²", "note": "Its own record lists doubts. ", "rev-vdW-DF2": 0.84, "r²SCAN+rVV10": 0.92, "optB88-vdW": 0.83, "RPBE": 1.85}]}]}